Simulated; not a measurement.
{"what": "The least recoil energy that knocks Cl off a surface, as in sputtering and in the ion step of plasma atomic layer etching", "surface": "bare Mo(110), then modified (added Cl: 6 in the cell, or 7.2 per nm²)", "kick": "It's given to the Cl atom, along the outward normal.", "series": "Other records change the material, its ending, the modifier, its coverage, the kicked atoms or the angle.", "method": "Born–Oppenheimer molecular dynamics in plane-wave PAW DFT, with r²SCAN in VASP, a cutoff of 400 eV and no dipole correction. It has a shifted 2×2 mesh, Gaussian smearing of 0.2 eV, whose free energy it follows, and the PAW files Cl and Mo.", "search": "The kicked atoms are given one common velocity, and the rest start still, at 0 K. Velocity Verlet moves them on VASP's forces, with no thermostat and a time step that keeps each move under about 0.1 Å. As bonds stretch, the electrons are solved again from spin-polarised starts, and a lower state is taken. A trial near the threshold then goes back to about where that state became the lower. The energy that it still gains is added to the outward motion of the kicked atoms and their ligands. A trial ends once the leading atom has turned back, or has come clear, with whatever it carries, by 2.5 Å more than the covalent radii's sum and at least 4 Å, or by 0.8 Å less once it's over the whole slab and pulled by under 0.2 eV/Å. One that does neither in 1.6 ps or 700 steps, or that nears the slab's next image, counts as not leaving. One that is clear counts as leaving if it has energy to spare. That is its kinetic energy along the normal, less the binding that remains and the numerical drift of the total energy, of which a hot molecule, or one with atoms that weren't kicked, is charged only its rise's share. The binding comes from the slab and the fragment calculated apart, each neutral and as it stands. Kicks are tried until one that takes it off and one that doesn't lie within 6%. That assumes that a stronger kick never does less, which can fail where the atom runs into others or can take them with it. Where that seemed likely, a weaker kick was tried too.", "limits": "This is one site and one direction, and counts only the first flight. What leaves is taken to be neutral, and the electrons stay in their lowest state that was found. Their total spin is free to change, which a real flight may be too quick for, and would then cost more. There are no vibrations, which would spread the threshold, and no spin–orbit coupling, which would lower it for a heavy open-shell atom. It isn't the ion energy at which sputtering begins, since an ion passes on only part of its energy, and that has to be turned outwards.", "check_against_measurements": "Three thresholds in r²SCAN were checked against electron-beam damage. A threshold's largest part is the energy to free an atom, which was checked by 24 elements' cohesive energies, without zero-point or spin–orbit terms. In r²SCAN those are a mean of 0.36 eV (6%) off, and the differences between elements 0.51 eV (25%), of which 94% have the right sign. The three thresholds meet the marks that were set beforehand, but those differences miss theirs, of 20%, so a comparison between elemental solids is rough. Its bonds to other elements weren't checked.", "slab": "Mo₆₀Cl₆, over 84 Å². The slab was cut from the bulk crystal, with 5 atomic layers. The lowest 2 are held at the bulk's places. The modified layer is the lowest, in r²SCAN+rVV10 in our DFT code, of those that learned potentials proposed after 11,795 trial structures. A plasma leaves a layer that is less ordered, and often thicker. Its lattice is r²SCAN+rVV10's, from our DFT code. Its free atoms were relaxed in r²SCAN in VASP, to a largest force of 0.03 eV/Å.", "threshold_in_r²SCAN": {"eV": 4.35, "between_eV": [4.275, 4.51], "found": "where the spare energy vanishes, by interpolation", "the_Cl_leaves_just_above_it_as": "Cl", "ratio_to_the_frozen_removal_energy": 1.04}, "doubts": ["Some of these results are doubtful; see the notes after them."], "the_kicked_atoms": {"about": "In r²SCAN, before the kick. Bonds are judged by distance, up to 1.25 times the covalent radii's sum, but none is counted between a compound's cations, and only one for an H on a non-metal. Bader's charges scatter by about 0.1 e between like atoms.", "kicked_mass_Da": 35.5, "depth_of_the_Cl_under_the_highest_atom_Å": 0.0, "bonds_to_the_rest_Å": {"Cl–Mo": [2.47, 2.62, 2.62]}, "Bader_charges_e": {"the_kicked_Cl": -0.57, "mean_of_the_atoms_that_hold_it": {"Mo": 0.26}}}, "frozen_removal_energy": {"about": "The energy to take the kicked atoms far away with every atom frozen, theirs and the slab's, as single points on the r²SCAN structure. The slab and the free atoms are each neutral, and each the lowest that a few starting spins led to. The other methods start from r²SCAN's electronic states, and only rVV10 has long-range dispersion. Nothing relaxes, so it's more than a desorption energy.", "eV": {"r²SCAN": 4.16, "r²SCAN+rVV10": 4.37, "PBEsol": 4.47, "RPBE": 3.62}, "the_methods": "agree that it costs energy", "spread_eV": 0.86, "spread_%_of_r²SCAN's": 20.6, "moments_in_r²SCAN_μB": {"free Cl": 1, "the slab that is left": 0.03}}, "trials_in_r²SCAN": [{"kick_eV": 4.275, "outcome": "Cl comes clear, but would fall back", "after_fs": 107, "steps_calculated": 36, "highest_rise_Å": 3.14, "kinetic_energy_along_the_normal_eV": 0.62, "binding_that_remains_eV": 0.7, "spare_eV": -0.07, "drift_of_the_total_energy_%_of_the_kick": -0.3}, {"kick_eV": 4.51, "outcome": "Cl leaves", "after_fs": 95, "steps_calculated": 35, "highest_rise_Å": 3.07, "kinetic_energy_along_the_normal_eV": 0.89, "binding_that_remains_eV": 0.73, "spare_eV": 0.17, "drift_of_the_total_energy_%_of_the_kick": -0.2}, {"kick_eV": 6.127, "outcome": "Cl leaves", "after_fs": 67, "steps_calculated": 34, "highest_rise_Å": 3.02, "kinetic_energy_along_the_normal_eV": 2.55, "binding_that_remains_eV": 0.73, "spare_eV": 1.83, "drift_of_the_total_energy_%_of_the_kick": -0.2}], "the_slowest_flight_that_left": {"about": "In r²SCAN, after the kick of 4.51 eV. The rise, the kinetic energy and the pull are along the normal, for the centre of mass of the kicked atoms with any ligands that hung on them, less any that have broken away. Their moment is that within the PAW spheres, which hold only part of it.", "columns": ["fs", "rise_Å", "kinetic_energy_eV", "the_cell's_potential_energy_eV", "pull_back_eV_per_Å", "moment_μB"], "rows": [[10.47, 0.51, 3.89, 0.61, 1.89, 0.0], [22.95, 1.04, 2.87, 1.59, 1.77, 0.0], [37.62, 1.57, 2.03, 2.36, 1.39, 0.0], [51.96, 2.01, 1.52, 2.82, 0.96, 0.0], [71.99, 2.54, 1.12, 3.2, 0.54, 0.0], [94.9, 3.07, 0.89, 3.45, 0.34, 0.0]], "hardest_pull_eV_per_Å": 1.99, "at_a_rise_of_Å": 0.68, "as_Cl_comes_clear": {"angle_from_the_normal_deg": 7, "kinetic_energy_of_its_sideways_motion_eV": 0.02, "kinetic_energy_of_the_slab_eV": 0.15, "largest_move_of_an_atom_of_the_slab_Å": 0.29}}, "least_energy_of_a_particle_that_could_give_the_kick": {"about": "By the kinematics of one elastic head-on collision, from the r²SCAN threshold. They hold only for one direct hit from behind the atom, as by an electron that has crossed a thin foil, and aren't thresholds for a plasma's ions.", "an_ion_eV": {"He": 11.9, "Ne": 4.7, "Ar": 4.36, "Kr": 5.2, "Xe": 6.49}, "an_electron_keV": 66.0}, "tests_of_the_method": {"The frozen removal energy in r²SCAN on a shifted 4×4 mesh": {"eV": 4.15, "difference_eV": -0.01, "difference_%": -0.3}}, "structure": {"about": "In Å, with atoms counted from 0.", "cell": [[10.428, 0.0, 0.0], [-3.792, 8.044, 0.0], [0.0, 0.0, 24.8]], "symbols": ["Mo", "Mo", "Mo", "Mo", "Mo", "Mo", "Mo", "Mo", "Mo", "Mo", "Mo", "Mo", "Mo", "Mo", "Mo", "Mo", "Mo", "Mo", "Mo", "Mo", "Mo", "Mo", "Mo", "Mo", "Mo", "Mo", "Mo", "Mo", "Mo", "Mo", "Mo", "Mo", "Mo", "Mo", "Mo", "Mo", "Mo", "Mo", "Mo", "Mo", "Mo", "Mo", "Cl", "Cl", "Cl", "Mo", "Mo", "Mo", "Mo", "Mo", "Mo", "Mo", "Mo", "Mo", "Mo", "Mo", "Mo", "Mo", "Mo", "Mo", "Mo", "Mo", "Mo", "Cl", "Cl", "Cl"], "positions": [[-0.474, 4.692, 2.0], [0.0, 7.373, 2.0], [1.422, 0.67, 2.0], [1.896, 3.352, 2.0], [2.37, 6.033, 2.0], [4.266, 2.011, 2.0], [4.74, 4.692, 2.0], [5.214, 7.373, 2.0], [6.636, 0.67, 2.0], [7.11, 3.352, 2.0], [-2.844, 6.033, 2.0], [-0.948, 2.011, 2.0], [0.948, 5.362, 4.223], [5.214, 0.0, 4.223], [2.844, 1.341, 4.223], [3.318, 4.022, 4.223], [3.792, 6.703, 4.223], [5.688, 2.681, 4.223], [6.162, 5.362, 4.223], [0.0, 0.0, 4.223], [8.058, 1.341, 4.223], [-1.896, 4.022, 4.223], [-1.422, 6.703, 4.223], [0.474, 2.681, 4.223], [2.369, 6.031, 6.431], [6.635, 0.676, 6.459], [5.216, 7.376, 6.436], [-2.843, 6.023, 6.468], [1.423, 0.671, 6.439], [-0.002, 7.378, 6.456], [3.798, 6.701, 8.696], [8.054, 1.345, 8.674], [0.006, -0.009, 8.72], [-1.428, 6.708, 8.678], [2.843, 1.335, 8.694], [5.225, -0.027, 8.644], [5.2, 7.411, 10.783], [-0.906, 1.93, 10.908], [1.401, 0.707, 10.774], [0.03, 7.381, 10.899], [4.291, 1.963, 10.75], [6.61, 0.649, 10.894], [3.708, 3.193, 12.812], [-1.694, 7.493, 12.791], [-2.802, 2.053, 12.793], [4.265, 2.009, 6.431], [8.531, -3.346, 6.459], [7.112, 3.354, 6.436], [-0.947, 2.001, 6.468], [3.319, -3.351, 6.439], [1.894, 3.356, 6.456], [5.694, 2.68, 8.696], [9.95, -2.676, 8.674], [1.902, -4.031, 8.72], [0.468, 2.686, 8.678], [4.739, -2.686, 8.694], [7.121, -4.048, 8.644], [7.096, 3.389, 10.782], [0.99, -2.092, 10.908], [3.297, -3.315, 10.774], [1.926, 3.359, 10.899], [6.187, -2.059, 10.75], [8.506, -3.373, 10.894], [5.604, -0.829, 12.812], [0.202, 3.471, 12.791], [-0.906, -1.969, 12.793]], "held_atoms": [0, 1, 2, 3, 4, 5, 6, 7, 8, 9, 10, 11, 12, 13, 14, 15, 16, 17, 18, 19, 20, 21, 22, 23], "kicked_atoms": [42], "direction_of_the_kick": [0, 0, 1], "moves_of_over_0.2_Å_by_the_end_of_the_trial_at_4.51_eV": {"Mo 40": [-0.11, 0.22, 0.16], "Cl 42": [0.07, -0.17, 3.07]}}, "notes_on_the_results": {"doubts": ["At 4.275 eV much binding remained where the trajectory stopped, 0.70 eV (16% of the kick). That usually means that the fragment still shares charge with the slab, which r²SCAN exaggerates. Any further loss to the slab is neglected.", "At 4.51 eV much binding remained where the trajectory stopped, 0.73 eV (16% of the kick). That usually means that the fragment still shares charge with the slab, which r²SCAN exaggerates. Any further loss to the slab is neglected."]}, "run_times": ["r²SCAN relaxation in VASP (66 atoms): 1,175 s on 32 vCPUs (Intel Xeon).", "single point in VASP (r²SCAN), 7 runs (65 to 66 atoms): 279 to 1,195 s each on 32 vCPUs (AMD EPYC, Intel Xeon).", "single points of a free atom or molecule in VASP, in several spin states (r²SCAN) (1 atoms): 31 s on 16 vCPUs (AMD EPYC).", "a leg of a r²SCAN trajectory in VASP, 5 runs (66 atoms): 909 to 5,247 s each on 32 vCPUs (AMD EPYC, Intel Xeon).", "single points in VASP (r²SCAN, r²SCAN+rVV10, PBEsol, RPBE), 2 runs (65 to 66 atoms): 304 to 370 s each on 32 vCPUs (AMD EPYC, Intel Xeon).", "single points of a free atom or molecule in VASP, in several spin states (r²SCAN, r²SCAN+rVV10, PBEsol, RPBE) (1 atoms): 41 s on 16 vCPUs (AMD EPYC).", "r²SCAN single point in VASP, with Bader's charges by critic2 (66 atoms): 312 s on 32 vCPUs (Intel Xeon)."]}